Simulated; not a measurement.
{"formula": "BaZnOS", "space_group": "Pca2_1", "property": "relaxed structure and formation energy", "method": {"name": "r²SCAN", "program": "dft", "known_error": "On compounds other than oxides and halides in our tests, it missed measured formation enthalpies by 0.06 eV per atom and volumes by 1.6% on average. Its competing phases and elements may have used any of our builds. Put on one zero, their energies agreed within 0.13 meV per atom in nine of ten, but about one magnetic run in fifty ended in another state."}, "notes": ["A learned potential took the relaxation's first steps, and DFT finished it. No distortion of lower symmetry was looked for, except any that an order of spins or orbitals brings, so the crystal may be unstable against one.", "The hull is built from a list of measured and predicted phases of these elements, in the same method. Most of those were relaxed by a learned potential and then loosely by DFT, which in a few left the potential's cell as it was.", "The gap of an oxide of Zn, Cd, In or tetravalent Sn in r²SCAN is often half the real one."], "structure": {"cell": {"a": 6.295, "b": 8.907, "c": 6.024}, "sites": [["Ba", "4a", 0.0216, 0.1988, 0], ["Zn", "4a", 0.0953, 0.5748, 0.0269], ["O", "4a", 0.1291, 0.535, 0.362], ["S", "4a", 0.0239, 0.836, 0.0019]], "relaxed_in": "r²SCAN", "before_relaxation": {"source": "a calculated one from the Open Quantum Materials Database", "space_group": "Pca2_1", "cell": {"a": 6.314, "b": 8.974, "c": 6.067}, "sites": [["Ba", "4a", 0.0176, 0.1944, 0], ["Zn", "4a", 0.0933, 0.5756, 0.0292], ["O", "4a", 0.1276, 0.5393, 0.3652], ["S", "4a", 0.0183, 0.8365, 0.0012]]}}, "values": {"formation_energy_eV_per_atom": -1.958, "energy_above_hull_meV_per_atom": 96, "cohesive_energy_eV_per_atom": 4.28, "band_gap_eV": 2.3, "gap_is_direct": true, "least_direct_gap_eV": 2.3, "density_g_per_cm3": 4.93, "volume_Å3_per_atom": 21.11, "magnetic_order": "none", "dimensions_of_bonding": 3, "is_polar": true, "nearest_neighbours_Å": {"Zn–O": 1.98, "Zn–S": 2.37, "Ba–O": 2.69}, "neighbours": {"Ba": "1 O at 2.69 Å and 5 S at 3.03 to 3.23 Å [BaOS₅ octahedron, angles 75 to 116°]", "Zn": "3 O (1 at 1.98, 1 at 2.03 and 1 at 2.06 Å) and 1 S at 2.37 Å [ZnO₃S tetrahedron, angles 104 to 119°]", "O": "3 Zn (1 at 1.98, 1 at 2.03 and 1 at 2.06 Å) and 1 Ba at 2.69 Å", "S": "1 Zn at 2.37 Å and 5 Ba at 3.03 to 3.23 Å"}, "shortest_distances_of_other_pairs_Å": {"Ba–Zn": 3.36, "Zn–Zn": 3.42}, "lowest_mixture_of_other_formulas": [{"formula": "BaS", "space_group": "Fm-3m", "share_of_atoms": 0.5, "formation_energy_eV_per_atom": -2.428, "structure_is_from": "the Materials Project"}, {"formula": "ZnO", "space_group": "P6_3mc", "share_of_atoms": 0.5, "formation_energy_eV_per_atom": -1.636, "structure_is_from": "the Materials Project"}], "energy_above_that_mixture_meV_per_atom": 74}, "measured": ["Measured on ZnBaOS (orthorhombic): band gap 3.9 eV.", "Measured on BaZnSO (Cmcm): band gap 3.9 eV (powder, diffuse reflectance).", "Measured on BaZnSO (Cmcm): volume 19.47 Å³/atom (240 K, diffraction)."], "notes_on_the_results": {"notes": ["Through its 1 O and 5 S, Ba shares edges with 8 Ba and 2 Zn, and corners with 4 Ba (Ba–S–Ba 164 to 169°) and 4 Zn. Through its 3 O and 1 S, Zn shares edges with 2 Ba, and corners with 4 Ba and 6 Zn (Zn–O–Zn 117 to 123°).", "The formation energy is relative to bcc Ba, hcp Zn, O₂ molecules and orthorhombic S₈.", "The crystal lies 96 meV per atom above another structure of this formula, a measured one (COD 4310117) in space group Cmcm. That structure has a formation energy of −2.054 eV per atom and 19.5 Å³ per atom, and is listed with 8 atoms in its primitive cell. On its own mesh of k-points, that structure's gap is 2.7 eV in r²SCAN.", "No moments survive from a start with parallel spins.", "The band gap is direct, at Γ."]}, "run_times": {"relaxation_and_ground_state": ["The learned potential PET-MAD, first guess at the structure, which DFT may not use (16 atoms): 13 s on 4 vCPUs (Intel Xeon).", "r²SCAN single point, 2 runs (16 atoms): 18 s (36 k-points, spin-polarised) and 23 s (120 k-points) on 4 vCPUs (AMD EPYC).", "r²SCAN relaxation (16 atoms, 36 k-points, 6 steps): 29 s on 4 vCPUs (AMD EPYC).", "r²SCAN single point with band energies (16 atoms, 36 k-points, bands at 66 k-points): 21 s on 16 vCPUs (Intel Xeon).", "r²SCAN single point with band energies (16 atoms, 36 k-points, bands at 4 k-points): 10 s on 4 vCPUs (AMD EPYC).", "Together these used 12 vCPU-minutes."]}}